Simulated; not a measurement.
{"material": "amorphous SiO₂/largely crystalline HfO₂ with an oxide layer of 50% Dy and 50% Sn", "family": "dipole layers between amorphous silica and largely crystalline hafnia", "design": {"dopant": "Sn", "codopant": "Dy", "share": 50}, "added_cations_1e14_per_cm2": {"Dy": 3.63, "Sn": 3.63}, "method": "Learned potentials made this structure. NEP89 quenched the two films, and PET-MAD relaxed them, and then, with every mass set to 25 u, melted the middle of the stack at 5000 K, held it at 3200 K for 4.5 ps, cooled it to 1400 K in 9 ps and then to 100 K, and relaxed it. r²SCAN in our DFT code at 500 eV (PAW, Γ point, dipole correction) then relaxed it for up to 12 steps, towards 0.12 eV/Å. Atoms tagged 0 stayed where the potentials put them, and those tagged 2 moved as one body. The undoped stacks' and crystalline oxides' values were calculated beforehand in our DFT code, with the same PAW files. A threshold shift is the vacuum step of a blank, which is the same stack with a layer of HfO₂, less this stack's. The learned potential is poor for open 4f shells, so it melted Y in place of Dy, and only the DFT relaxation tells the two apart. There Dy is trivalent, with its 4f electrons held in the core, so their levels are left out of the gap.", "check_against_measurements": "This method missed its check: for six elements, differences between mean shifts were 0.32 V off, where 0.25 was allowed and predicting no change gives 0.44. That supports a large change's direction, and not its size. The other quantities are unchecked. Measured with Dy alone, in other stacks: about −0.25 V from a 1 nm cap, of which an unknown share reached the interface (Van Elshocht et al., Journal of Vacuum Science and Technology B 27, 209, 2009). No measured shift was compared for Sn.", "limits": "There is no silicon channel, gate metal or fixed charge, and the layer was put at the interface by hand. The potentials have no explicit long-range electrostatics. PET-MAD's energies favour large dipoles more than r²SCAN's do, so it probably exaggerates differences between layers. The slab's free faces can set its gap. The melt's height is fixed by an assumed volume for each oxide, which the added thickness mostly repeats.", "note": "This is one small glass. Its step scatters from glass to glass by 0.6 to 1.2 V, depending on the layer, so only the mean of many is a prediction. A state's shares are as our DFT code divides it among the atoms, and another division would give other shares.", "caution": "Some of these results are doubtful; see the notes after them.", "zero_of_the_shifts": "The blank only adds HfO₂ to HfO₂, which should shift nothing, yet its vacuum step lies 0.26 ± 0.05 V from that of the stack with no layer, for an unknown cause. So the zero of these shifts is unsure by about that much, and those from the blank were mostly more negative than the measured ones. This layer's mean shift is negative from the blank and positive from the stack with no layer, so the calculation doesn't show which way it moves a threshold.", "threshold_shift_of_all_cells_V": {"mean": -0.231, "standard_error": 0.069, "cells": 121, "mean_from_the_stack_with_no_layer": 0.03}, "r2SCAN": {"vacuum_step_hafnia_less_silica_eV": -1.698, "slab_gap_eV": 2.872, "highest_filled_state_shares": {"O": 0.95, "Si": 0.01, "Hf": 0.02, "Dy": 0.02, "Sn": 0.0}, "lowest_empty_state_shares": {"O": 0.58, "Si": 0.02, "Hf": 0.08, "Dy": 0.02, "Sn": 0.3}, "threshold_shift_V": 0.309, "largest_force_left_eV_per_angstrom": 0.109, "dopants": {"Dy": {"effective_coordination_number": 5.65, "oxygen_bond_angstrom": 2.274, "share_of_its_oxygens_on_Si": 0.25, "share_of_its_oxygens_on_Hf": 0.7}, "Sn": {"effective_coordination_number": 4.85, "oxygen_bond_angstrom": 2.018, "share_of_its_oxygens_on_Si": 0.2, "share_of_its_oxygens_on_Hf": 0.85}}, "Si_O_Si_bridges": 43, "oxygens_on_one_Si": 12, "O_O_bonds": 0}, "structure_from_the_learned_potentials": {"cell_angstrom": [10.5, 10.5, 29.0], "elements": "O O O Si O O Si Si O O O O O O Si O O Si Si O O O Si O O Si Si Si Si O O O Si Si O O O O O O O O O Si O Si O O O O O O Si Si Si O Si O Si O Si O O Si O Si Si O O O O O O O Hf O O O Hf O O O Hf O O O O Hf Hf Hf O Hf Hf Hf O Hf Hf O Hf O Hf Hf O O O Hf Hf O O O O O Hf O O O Hf O O O Hf Hf O Hf O Hf Hf O O O O O O O O O Hf O O O O O O O Dy O Dy O Dy O Sn O O Sn O O O O O O Dy Sn O O Sn O", "tags": "0010101110110011100001100000111101010111100011001100110001111111000011002121222112111212221121211121112122122111121222122221211111122211222212121111111111111111111111", "positions_angstrom": [[1.993, 1.491, 8.762], [4.124, 2.274, 7.365], [1.74, 9.6, 12.113], [9.264, 4.665, 5.841], [8.56, 8.864, 9.926], [5.684, 2.677, 5.334], [4.582, 9.831, 9.488], [3.781, 3.883, 11.12], [8.282, 0.926, 10.17], [8.797, 4.752, 7.396], [3.041, 9.269, 14.934], [1.052, 5.749, 9.553], [2.145, 7.383, 7.825], [10.11, 0.345, 8.517], [6.438, 5.31, 10.49], [1.665, 1.097, 19.275], [3.569, 3.509, 9.575], [0.971, 0.713, 7.755], [4.201, 2.12, 5.759], [4.209, 0.537, 5.397], [8.827, 8.846, 5.85], [4.119, 2.609, 12.033], [8.704, 10.284, 9.115], [0.707, 1.694, 6.472], [6.186, 9.282, 5.83], [2.077, 8.446, 6.593], [9.853, 7.606, 6.16], [4.667, 9.713, 6.218], [4.978, 1.231, 11.886], [1.941, 7.01, 11.676], [7.63, 4.904, 11.522], [6.574, 4.515, 9.073], [0.854, 7.152, 8.79], [9.028, 4.15, 11.18], [7.365, 2.613, 7.464], [4.996, 4.987, 11.171], [4.688, 10.034, 7.807], [3.373, 8.875, 10.09], [1.573, 1.671, 13.9], [10.309, 4.101, 14.653], [9.26, 6.125, 18.195], [10.065, 7.369, 7.787], [2.804, 2.816, 5.186], [7.881, 3.848, 8.382], [4.506, 0.692, 10.395], [8.133, 1.337, 11.733], [1.689, 9.894, 7.197], [1.978, 3.761, 7.463], [10.308, 5.05, 11.628], [6.716, 6.847, 10.149], [3.549, 8.567, 5.917], [7.71, 10.076, 7.854], [2.023, 8.513, 10.975], [1.283, 5.597, 11.168], [2.926, 2.761, 8.332], [8.186, 3.61, 5.168], [1.425, 3.113, 6.078], [5.991, 9.229, 9.968], [7.269, 7.937, 13.728], [8.811, 0.485, 12.864], [7.167, 8.332, 10.583], [9.004, 2.768, 12.04], [5.886, 7.019, 13.81], [10.359, 4.815, 18.69], [9.304, 6.249, 5.424], [7.235, 2.443, 5.842], [7.643, 9.903, 6.243], [7.726, 0.898, 5.552], [8.938, 3.659, 9.627], [2.377, 4.502, 11.647], [0.268, 4.088, 5.507], [0.856, 7.983, 5.609], [8.222, 4.85, 23.78], [6.843, 8.45, 19.925], [1.677, 3.097, 23.404], [0.966, 6.104, 19.263], [8.219, 1.351, 23.775], [0.206, 10.098, 22.018], [9.592, 8.347, 22.305], [6.518, 2.865, 17.897], [0.594, 4.856, 17.163], [0.204, 3.099, 22.017], [2.959, 7.456, 16.175], [3.905, 6.729, 18.05], [9.615, 8.19, 16.796], [2.929, 10.105, 21.821], [6.751, 1.198, 19.71], [1.678, 10.098, 23.406], [1.678, 6.597, 23.4], [6.929, 6.598, 23.408], [7.032, 9.751, 17.7], [2.79, 6.753, 19.739], [4.344, 8.35, 22.302], [2.784, 10.005, 19.727], [2.972, 8.35, 23.772], [5.516, 8.396, 18.317], [7.877, 3.071, 19.703], [4.741, 0.239, 13.169], [6.925, 3.097, 23.404], [10.335, 10.168, 14.951], [2.761, 2.991, 19.729], [7.854, 6.539, 19.664], [0.529, 1.349, 23.832], [1.432, 6.622, 15.311], [2.972, 4.847, 23.77], [9.592, 1.348, 22.305], [8.065, 10.106, 19.552], [5.781, 8.352, 23.832], [5.454, 3.097, 22.014], [9.277, 1.408, 20.154], [4.926, 8.387, 16.275], [9.361, 4.811, 20.202], [0.029, 1.783, 18.257], [2.931, 6.6, 21.816], [8.283, 1.452, 15.672], [5.456, 6.6, 22.018], [4.339, 1.347, 22.304], [0.531, 4.851, 23.83], [4.148, 8.337, 20.124], [8.18, 10.098, 21.821], [6.927, 10.098, 23.404], [9.59, 4.848, 22.305], [8.222, 8.348, 23.778], [6.756, 2.662, 15.852], [0.531, 8.345, 23.831], [8.732, 9.843, 16.127], [5.062, 9.982, 15.032], [6.792, 4.747, 16.215], [7.296, 8.438, 12.187], [4.042, 1.357, 20.208], [3.721, 4.858, 20.06], [8.179, 6.598, 21.822], [0.206, 6.598, 22.01], [5.78, 4.848, 23.829], [6.56, 6.714, 18.115], [1.916, 8.392, 17.614], [4.343, 4.848, 22.3], [5.778, 1.348, 23.831], [2.925, 3.094, 21.817], [2.971, 1.35, 23.78], [0.933, 3.548, 19.253], [8.176, 3.102, 21.82], [9.321, 8.323, 19.964], [5.458, 10.099, 22.012], [9.915, 1.967, 14.166], [5.356, 1.142, 16.151], [1.667, 3.847, 15.623], [4.22, 10.141, 18.256], [9.825, 6.085, 15.678], [3.883, 2.949, 18.061], [1.585, 10.227, 13.969], [8.524, 7.166, 14.297], [3.914, 5.443, 15.689], [5.202, 1.362, 18.362], [1.523, 8.49, 20.069], [9.203, 3.394, 18.216], [7.018, 9.29, 14.717], [0.783, 2.08, 16.523], [6.752, 4.772, 19.814], [0.832, 8.375, 9.864], [5.312, 4.914, 18.057], [0.164, 7.9, 18.509], [9.466, 0.036, 17.971], [6.546, 1.643, 11.872], [5.622, 5.296, 14.686], [5.908, 3.408, 14.196]]}, "structure_after_r2SCAN": {"cell_angstrom": [10.5, 10.5, 29.0], "elements": "O O O Si O O Si Si O O O O O O Si O O Si Si O O O Si O O Si Si Si Si O O O Si Si O O O O O O O O O Si O Si O O O O O O Si Si Si O Si O Si O Si O O Si O Si Si O O O O O O O Hf O O O Hf O O O Hf O O O O Hf Hf Hf O Hf Hf Hf O Hf Hf O Hf O Hf Hf O O O Hf Hf O O O O O Hf O O O Hf O O O Hf Hf O Hf O Hf Hf O O O O O O O O O Hf O O O O O O O Dy O Dy O Dy O Sn O O Sn O O O O O O Dy Sn O O Sn O", "tags": "0010101110110011100001100000111101010111100011001100110001111111000011002121222112111212221121211121112122122111121222122221211111122211222212121111111111111111111111", "positions_angstrom": [[1.993, 1.491, 8.762], [4.124, 2.274, 7.365], [1.745, 9.657, 12.002], [9.264, 4.665, 5.841], [8.573, 8.832, 9.853], [5.684, 2.677, 5.334], [4.57, 9.83, 9.456], [3.766, 3.903, 11.099], [8.287, 0.917, 10.142], [8.797, 4.752, 7.396], [3.045, 9.221, 14.76], [1.05, 5.753, 9.553], [2.145, 7.383, 7.825], [10.11, 0.345, 8.517], [6.419, 5.33, 10.454], [1.636, 1.031, 18.896], [3.557, 3.549, 9.556], [0.971, 0.713, 7.755], [4.201, 2.12, 5.759], [4.209, 0.537, 5.397], [8.827, 8.846, 5.85], [4.08, 2.612, 11.993], [8.713, 10.276, 9.096], [0.707, 1.694, 6.472], [6.186, 9.282, 5.83], [2.077, 8.446, 6.593], [9.853, 7.606, 6.16], [4.667, 9.713, 6.218], [4.928, 1.235, 11.787], [1.915, 7.035, 11.662], [7.624, 4.963, 11.489], [6.562, 4.494, 9.068], [0.854, 7.152, 8.79], [9.006, 4.163, 11.171], [7.365, 2.613, 7.464], [4.996, 4.992, 11.176], [4.688, 10.034, 7.807], [3.397, 8.835, 10.056], [1.637, 1.725, 13.704], [10.307, 4.084, 14.389], [9.244, 6.061, 17.856], [10.065, 7.369, 7.787], [2.804, 2.816, 5.186], [7.881, 3.848, 8.382], [4.43, 0.712, 10.312], [8.076, 1.335, 11.685], [1.689, 9.894, 7.197], [1.978, 3.761, 7.463], [10.293, 5.057, 11.607], [6.657, 6.858, 10.044], [3.549, 8.567, 5.917], [7.71, 10.076, 7.854], [2.033, 8.52, 10.926], [1.269, 5.613, 11.165], [2.926, 2.761, 8.332], [8.186, 3.61, 5.168], [1.425, 3.113, 6.078], [5.996, 9.284, 9.944], [7.243, 7.863, 13.555], [8.717, 0.476, 12.831], [7.158, 8.329, 10.476], [8.934, 2.772, 12.011], [5.856, 6.958, 13.563], [10.332, 4.743, 18.37], [9.304, 6.249, 5.424], [7.235, 2.443, 5.842], [7.643, 9.903, 6.243], [7.726, 0.898, 5.552], [8.934, 3.663, 9.624], [2.377, 4.533, 11.65], [0.268, 4.088, 5.507], [0.856, 7.983, 5.609], [8.155, 4.789, 23.433], [6.8, 8.382, 19.616], [1.61, 3.036, 23.057], [0.907, 6.029, 18.995], [8.152, 1.29, 23.429], [0.139, 10.038, 21.672], [9.525, 8.287, 21.959], [6.478, 2.818, 17.629], [0.636, 4.792, 16.888], [0.137, 3.039, 21.67], [2.977, 7.322, 15.869], [3.88, 6.615, 17.722], [9.651, 8.138, 16.493], [2.862, 10.044, 21.474], [6.702, 1.116, 19.383], [1.611, 10.038, 23.06], [1.611, 6.536, 23.053], [6.862, 6.537, 23.061], [7.026, 9.66, 17.387], [2.739, 6.687, 19.388], [4.277, 8.289, 21.956], [2.74, 9.941, 19.371], [2.905, 8.289, 23.426], [5.495, 8.319, 18.016], [7.834, 3.013, 19.366], [4.693, 0.201, 13.03], [6.858, 3.037, 23.058], [10.397, 10.152, 14.747], [2.71, 2.933, 19.383], [7.82, 6.467, 19.327], [0.462, 1.288, 23.486], [1.471, 6.469, 14.991], [2.905, 4.787, 23.424], [9.525, 1.288, 21.958], [8.03, 10.04, 19.226], [5.714, 8.291, 23.486], [5.387, 3.036, 21.668], [9.223, 1.363, 19.812], [4.936, 8.241, 15.983], [9.302, 4.744, 19.861], [-0.017, 1.724, 17.925], [2.864, 6.539, 21.47], [8.326, 1.403, 15.523], [5.39, 6.539, 21.671], [4.272, 1.287, 21.958], [0.464, 4.79, 23.483], [4.089, 8.274, 19.77], [8.113, 10.038, 21.475], [6.86, 10.038, 23.058], [9.523, 4.788, 21.958], [8.155, 8.288, 23.431], [6.786, 2.601, 15.598], [0.464, 8.285, 23.484], [8.744, 9.774, 15.833], [5.06, 9.901, 14.845], [6.771, 4.683, 15.956], [7.316, 8.434, 12.062], [3.992, 1.293, 19.86], [3.667, 4.79, 19.716], [8.112, 6.538, 21.475], [0.139, 6.537, 21.664], [5.713, 4.787, 23.483], [6.535, 6.647, 17.797], [1.927, 8.23, 17.34], [4.276, 4.787, 21.954], [5.711, 1.287, 23.484], [2.858, 3.033, 21.471], [2.904, 1.289, 23.434], [0.867, 3.46, 18.965], [8.109, 3.041, 21.474], [9.277, 8.249, 19.644], [5.391, 10.039, 21.665], [9.949, 1.95, 14.039], [5.379, 1.098, 15.887], [1.714, 3.842, 15.296], [4.196, 10.083, 17.896], [9.854, 6.008, 15.414], [3.831, 2.883, 17.714], [1.662, 10.291, 13.838], [8.482, 7.065, 14.103], [3.938, 5.315, 15.378], [5.155, 1.316, 18.051], [1.462, 8.449, 19.75], [9.164, 3.351, 17.87], [7.011, 9.212, 14.534], [0.735, 2.067, 16.203], [6.71, 4.717, 19.495], [0.832, 8.388, 9.837], [5.279, 4.845, 17.741], [0.136, 7.827, 18.212], [9.469, -0.056, 17.688], [6.49, 1.639, 11.749], [5.65, 5.206, 14.383], [6.033, 3.337, 13.905]]}, "notes_on_the_results": {"known_limit": "Where our DFT code holds a lanthanide's 4f shell in the core, it uses pslibrary's PAW files with an added f projector. That projector was set by agreement with VASP, so a repeat in VASP isn't wholly independent. "}, "run_times": ["melt and quench of 2 cells with the learned potential PET-MAD, 64 runs (166 atoms): 2,540 to 7,335 s each on 4 vCPUs (AMD EPYC, Intel Xeon).", "r²SCAN relaxation in our DFT code, 127 runs (166 atoms): 110 to 2,167 s each on 16 vCPUs (AMD EPYC, Intel Xeon).", "HSE06 single point in our DFT code, 3 runs (166 atoms): 571 to 743 s each on 16 vCPUs (AMD EPYC)."]}